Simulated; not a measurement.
{"formula": "Cs3Sn2I2Cl5", "space_group": "I4/mmm", "property": "electric field gradients and quadrupole couplings", "method": {"name": "r²SCAN+rVV10", "program": "dft", "known_error": "In our tests on 74 crystals, 83 quadrupole couplings of various elements lay typically 10% from the measured ones, and within 25% four times in five, though small ones can be far off."}, "notes": ["The gradients are for atoms at rest. Vzz is the tensor's principal value of largest size. A coupling is the size of eQVzz/h, for the isotope's tabulated quadrupole moment Q (Stone, IAEA, INDC(NDS)-0833, 2021). A site's number counts its element's sites in the structure's order.", "Spin–orbit coupling is left out, which can move the gradients at and beside Sn and I. In our tests it moved some heavy elements' by next to nothing, and Bi's in Bi₂Se₃ by over half.", "The remaining notes are on the crystal's structure and ground state.", "The gap of a halide in r²SCAN+rVV10 is typically 25 to 35% too narrow, by our tests.", "With spin–orbit coupling a gap in r²SCAN+rVV10 is usually too narrow, so it needn't be nearer the real one than the gap without."], "structure": {"cell": {"a": 5.537, "c": 29.621}, "sites": [["Cs", "2a", 0, 0, 0], ["Cs", "4e", 0, 0, 0.171], ["Sn", "4e", 0, 0, 0.4066], ["I", "4e", 0, 0, 0.3001], ["Cl", "2b", 0, 0, 0.5], ["Cl", "8g", 0, 0.5, 0.0882]], "relaxed_in": "r²SCAN+rVV10", "starting_structure": "a calculated one from the Alexandria database"}, "values": {"sites": {"Cs1": {"Vzz_1e21_V_per_m2": 0.82, "asymmetry": 0.0, "isotope": "133Cs", "quadrupole_coupling_size_MHz": 0.068, "highest_NQR_line_MHz": 0.015}, "Cs2": {"Vzz_1e21_V_per_m2": -0.164, "asymmetry": 0.0, "isotope": "133Cs", "quadrupole_coupling_size_MHz": 0.014, "highest_NQR_line_MHz": 0.003}, "Sn": {"Vzz_1e21_V_per_m2": -3.49, "asymmetry": 0.0}, "I": {"Vzz_1e21_V_per_m2": 17.3, "asymmetry": 0.0, "isotope": "127I", "quadrupole_coupling_size_MHz": 288, "highest_NQR_line_MHz": 86.5}, "Cl1": {"Vzz_1e21_V_per_m2": 10.7, "asymmetry": 0.0, "Vzz_axis": "along c (towards a neighbouring Sn)", "isotope": "35Cl", "quadrupole_coupling_size_MHz": 21.1, "highest_NQR_line_MHz": 10.5}, "Cl2": {"Vzz_1e21_V_per_m2": 9.75, "asymmetry": 0.11, "Vzz_axis": "at right angles to c (towards a neighbouring Sn)", "isotope": "35Cl", "quadrupole_coupling_size_MHz": 19.3, "highest_NQR_line_MHz": 9.65}}}, "ground_state": {"method": "r²SCAN+rVV10", "program": "dft", "energy_above_hull_meV_per_atom": 8, "magnetic_order": "none"}, "notes_on_the_results": {"notes": ["By Löwdin's projections, Cl1's p orbital along the axis of Vzz holds 1.67 electrons, and the two across it 1.90 each on average; Cl2's p orbital along the axis of Vzz holds 1.68 electrons, and the two across it 1.88 each on average. These counts move charge from anions to cations, so they compare only between sites with like neighbours, and to about 0.03 electron. In our tests such counts followed large changes of a gradient, but not always those of about 10%."]}, "run_times": {"this_property": ["r²SCAN+rVV10 single point with electric field gradients (12 atoms, 100 k-points): 34 s on 4 vCPUs (Intel Xeon).", "r²SCAN+rVV10 single point (12 atoms, 100 k-points): 45 s on 4 vCPUs (Intel Xeon).", "Together these used 5.3 vCPU-minutes."]}}